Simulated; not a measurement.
{"material": "Cu(111) on BaO-ended BaZrO₃(001) (cubic perovskite structure)", "family": "metal films on oxides and halides", "design": {"metal": "Cu(111)", "substrate": "BaZrO3(001):BaO"}, "interface": "Cu(111) on BaO-ended BaZrO₃(001) (cubic perovskite structure)", "metal_structure": "fcc", "model": "A clean film on a clean face, at 0 K. It is strained to a common cell with at least six of its atoms to a layer, and never to a smaller one or a multiple of that, even where the two lattices match, so it usually meets the face at many different sites. The work of adhesion is the work to part them, or twice the metal's surface energy if that is less. The contact angle follows from it by the Young–Dupré equation.", "method": "r²SCAN+rVV10 with PAW at 450 eV, in the DFT code. The learned potential PET-MAD searched for the face's reconstruction and the film's placing, and DFT relaxed the lowest that it found, with the ceramic's lower half held and the film's outer layers rigid. There is no dipole correction. Each material's crystal and surface energy, and an insulator's band edges, were calculated once beforehand, and aren't among this design's timed runs.", "check_against_measurements": {"summary": "The work of adhesion was compared with published wetting, mostly read at second hand (Harding 1970, Ogino 1973, Li 1992, Gladkikh 2015, and others). Nearly all is of liquid drops, whose works were divided by 0.78, the median ratio of the liquids' measured tensions to the calculated surface energies. On 46 pairs, changes were 0.73 J/m² off, against 0.84 for predicting none, but changes of substrate alone were no better than predicting none, and Fe, Co and Ni on silica came out about 1 J/m² too low. So the least change is supported only for a change of metal. A single contact angle, fitted to all pairs, does better, at 0.60. Pairs that reacted in the laboratory were left out, though some are allowed here, such as Ti on MgO. The angle was not scored, and the height and the barrier are unchecked. Three pairs that were found later, on Y₂O₃ and BaTiO₃, were missed by 0.4 to 0.6 J/m², and leave those figures nearly as they are. Only 16 of the listed crystals were compared, so the rest are unchecked, as are films of Sb, Bi and compounds.", "properties": {"work of adhesion": {"bar": "missed, with an error in a change of 0.73 J/m² where at most 0.45 was allowed, and 73% of signs right where 80% were needed", "least_change_taken_as_resolved": "0.8 J/m²"}}, "failed": {"a work of adhesion's change between two substrates": "an error in a change of 0.68 J/m², against a bar of 0.45 and 0.60 for predicting no change"}}, "work_of_adhesion_J_per_m2": 0.84, "work_to_part_J_per_m2": 0.84, "work_to_part_before_sides_relax_J_per_m2": 1.48, "work_to_part_by_PET_MAD_J_per_m2": 0.67, "contact_angle_degrees": 123, "metal_surface_energy_J_per_m2": 1.85, "ceramic_surface_energy_mean_of_both_faces_J_per_m2": 1.36, "first_layer_above_highest_ceramic_atom_angstrom": 2.56, "first_layer_to_nearest_ceramic_atom": {"Cu–Ba": {"least_angstrom": 3.03, "mean_angstrom": 3.37}, "Cu–O": {"least_angstrom": 2.03, "mean_angstrom": 3.13}, "Cu–Zr": {"least_angstrom": 4.09, "mean_angstrom": 5.0}}, "area_angstrom2": 52.8, "film_principal_strains": [-0.0008, -0.0385], "angle_as_laid_between_film_shortest_in_plane_bond_and_face_shortest_repeat_degrees": 0.0, "k_mesh": [6, 2, 1], "electron_barrier_with_HSE06_edges_eV": 1.69, "ceramic_HSE06_gap_on_its_mesh_eV": 4.71, "barrier_range_over_the_middle_atoms_eV": 0.72, "barrier_definition": "The bulk's HSE06 conduction edge, lined up on the electrostatic potential at the slab's middle atoms, less the slab's r²SCAN+rVV10 Fermi level. The range is the span of those atoms' line-ups. That span is between single sites of a thin, relaxed slab, and isn't the mean's error. In 101 test designs the innermost atoms alone moved the mean by at most about 0.25 eV.", "bulk_HSE06_and_r2SCAN_edges_seconds_on_16_CPUs": 10, "structure_relaxed_by_PET_MAD": {"cell_angstrom": [[4.193, 0.0, 0.0], [0.0, 12.58, 0.0], [0.0, 0.0, 26.251]], "elements": ["Ba", "Ba", "Ba", "O", "O", "O", "Zr", "Zr", "Zr", "O", "O", "O", "O", "O", "O", "Ba", "Ba", "Ba", "O", "O", "O", "Zr", "Zr", "Zr", "O", "O", "O", "O", "O", "O", "Cu", "Cu", "Cu", "Cu", "Cu", "Cu", "Cu", "Cu", "Cu", "Cu", "Cu", "Cu", "Cu", "Cu", "Cu", "Cu", "Cu", "Cu", "Cu", "Cu", "Cu", "Cu", "Cu", "Cu", "Cu", "Cu", "Cu", "Cu", "Cu", "Cu", "Cu", "Cu", "Cu", "Cu", "Cu", "Cu", "Cu", "Cu", "Cu", "Cu"], "positions_angstrom": [[4.187, 0.005, 11.478], [4.198, 4.166, 11.614], [4.199, 8.427, 11.616], [2.085, 10.63, 11.707], [2.087, 1.96, 11.703], [2.104, 6.296, 11.744], [2.094, 10.491, 9.635], [2.095, 2.098, 9.634], [2.099, 6.295, 9.681], [-0.002, 10.467, 9.62], [-0.002, 2.115, 9.616], [0.003, 6.291, 9.646], [2.095, 0.003, 9.532], [2.098, 4.191, 9.679], [2.098, 8.396, 9.678], [0.0, 0.0, 7.491], [0.0, 4.193, 7.491], [0.0, 8.387, 7.491], [2.097, 10.483, 7.491], [2.097, 2.097, 7.491], [2.097, 6.29, 7.491], [2.097, 10.483, 5.516], [2.097, 2.097, 5.516], [2.097, 6.29, 5.516], [4.193, 10.483, 5.502], [4.193, 2.097, 5.502], [4.193, 6.29, 5.502], [2.096, -0.0, 5.5], [2.096, 4.193, 5.5], [2.096, 8.386, 5.5], [6.255, 1.468, 13.666], [3.967, 0.021, 14.53], [6.338, 3.828, 14.543], [4.211, 2.486, 14.624], [6.323, 6.304, 13.789], [4.236, 5.09, 14.665], [6.341, 8.785, 14.543], [4.24, 7.529, 14.666], [6.26, 11.141, 13.668], [4.212, 10.134, 14.623], [3.828, 1.231, 16.684], [5.999, 0.027, 15.774], [3.788, 3.769, 16.664], [5.917, 2.453, 16.539], [3.771, 6.316, 16.701], [5.889, 5.074, 16.569], [3.789, 8.862, 16.664], [5.888, 7.561, 16.578], [3.829, 11.4, 16.684], [5.919, 10.18, 16.53], [5.254, 1.286, 18.695], [3.157, 0.028, 18.695], [5.254, 3.802, 18.695], [3.157, 2.544, 18.695], [5.254, 6.318, 18.695], [3.157, 5.06, 18.695], [5.254, 8.834, 18.695], [3.157, 7.576, 18.695], [5.254, 11.35, 18.695], [3.157, 10.092, 18.695], [6.652, 1.286, 20.75], [4.555, 0.028, 20.75], [6.652, 3.802, 20.75], [4.555, 2.544, 20.75], [6.652, 6.318, 20.75], [4.555, 5.06, 20.75], [6.652, 8.834, 20.75], [4.555, 7.576, 20.75], [6.652, 11.35, 20.75], [4.555, 10.092, 20.75]]}, "structure_relaxed_by_DFT": {"cell_angstrom": [[4.193, 0.0, 0.0], [0.0, 12.58, 0.0], [0.0, 0.0, 26.251]], "elements": ["Ba", "Ba", "Ba", "O", "O", "O", "Zr", "Zr", "Zr", "O", "O", "O", "O", "O", "O", "Ba", "Ba", "Ba", "O", "O", "O", "Zr", "Zr", "Zr", "O", "O", "O", "O", "O", "O", "Cu", "Cu", "Cu", "Cu", "Cu", "Cu", "Cu", "Cu", "Cu", "Cu", "Cu", "Cu", "Cu", "Cu", "Cu", "Cu", "Cu", "Cu", "Cu", "Cu", "Cu", "Cu", "Cu", "Cu", "Cu", "Cu", "Cu", "Cu", "Cu", "Cu", "Cu", "Cu", "Cu", "Cu", "Cu", "Cu", "Cu", "Cu", "Cu", "Cu"], "positions_angstrom": [[4.185, 0.004, 11.464], [4.194, 4.176, 11.596], [4.194, 8.411, 11.595], [2.079, 10.639, 11.71], [2.079, 1.953, 11.709], [2.103, 6.295, 11.737], [2.092, 10.49, 9.631], [2.092, 2.095, 9.63], [2.098, 6.292, 9.667], [-0.005, 10.466, 9.615], [-0.005, 2.119, 9.614], [0.001, 6.293, 9.639], [2.093, 0.003, 9.53], [2.095, 4.19, 9.671], [2.095, 8.395, 9.672], [0.0, 0.0, 7.491], [0.0, 4.193, 7.491], [0.0, 8.387, 7.491], [2.097, 10.483, 7.491], [2.097, 2.097, 7.491], [2.097, 6.29, 7.491], [2.097, 10.483, 5.516], [2.097, 2.097, 5.516], [2.097, 6.29, 5.516], [4.193, 10.483, 5.502], [4.193, 2.097, 5.502], [4.193, 6.29, 5.502], [2.096, -0.0, 5.5], [2.096, 4.193, 5.5], [2.096, 8.386, 5.5], [6.246, 1.456, 13.673], [3.975, 0.018, 14.487], [6.324, 3.828, 14.505], [4.196, 2.497, 14.58], [6.313, 6.304, 13.774], [4.224, 5.087, 14.601], [6.324, 8.785, 14.504], [4.224, 7.529, 14.602], [6.247, 11.153, 13.675], [4.196, 10.118, 14.579], [3.808, 1.232, 16.614], [5.977, 0.018, 15.8], [3.77, 3.77, 16.595], [5.898, 2.458, 16.49], [3.751, 6.31, 16.622], [5.869, 5.073, 16.517], [3.769, 8.85, 16.595], [5.869, 7.547, 16.518], [3.808, 11.387, 16.614], [5.898, 10.16, 16.489], [5.272, 1.281, 18.621], [3.175, 0.023, 18.621], [5.272, 3.797, 18.621], [3.175, 2.539, 18.621], [5.272, 6.313, 18.621], [3.175, 5.055, 18.621], [5.272, 8.829, 18.621], [3.175, 7.571, 18.621], [5.272, 11.345, 18.621], [3.175, 10.087, 18.621], [6.67, 1.281, 20.677], [4.573, 0.023, 20.677], [6.67, 3.797, 20.677], [4.573, 2.539, 20.677], [6.67, 6.313, 20.677], [4.573, 5.055, 20.677], [6.67, 8.829, 20.677], [4.573, 7.571, 20.677], [6.67, 11.345, 20.677], [4.573, 10.087, 20.677]]}, "run_times": ["search of a film's placings with PET-MAD (70 atoms): 72 s on 16 vCPUs (AMD EPYC).", "r²SCAN+rVV10 relaxation of a slab, 5 runs (30 to 70 atoms): 24 to 297 s each on 16 vCPUs (AMD EPYC, Intel Xeon).", "r²SCAN+rVV10 levels of a slab (70 atoms): 82 s on 16 vCPUs (Intel Xeon)."]}